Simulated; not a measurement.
{"formula": "LiAsSe2", "space_group": "Cc", "property": "point defect", "of": {"defect": "Mg on Li's site"}, "method": {"name": "HSE06 supercell at one k-point, with the atoms held where r²SCAN left them after a search in PBEsol, and corrected for its size", "program": "VASP 6.6.1, with our DFT code for the band gap and the permittivities, and pydefect 0.10.1 for the correction"}, "notes": ["Charges from +1 to −1 were calculated, in a supercell of 48 atoms whose images lie 10.7 Å apart. There, at one mean-value k-point, away from Γ, VASP relaxed ten defect structures with PBEsol, and then, with r²SCAN, the best at each charge that the defect held. A relaxation stops, often at its first step in the second functional, once it is predicted to gain under 4 meV more in the first or 8 meV in the second, and that gain is counted. One that runs out of steps may have up to 50 meV left. The size correction (after Kumagai and Oba) uses a static permittivity of 10.9 to 18.7 by axis.", "Only the nearest neighbours are listed, so longer bonds may be left out."], "caution": "Some of these results are doubtful; see the notes after them.", "values": {"host_band_gap_eV": 1.28, "stable_charges": [1, 0], "transition_levels": [{"charges": "+1/0", "above_valence_band_eV": null, "below_conduction_band_eV": null}]}, "structure": {"cell": {"a": 12.48, "b": 5.612, "c": 5.637, "beta": 112.72}, "sites": [["Li", "4a", 0, 0.2323, 0], ["As", "4a", 0.2155, 0.283, 0.6711], ["Se", "4a", 0.0136, 0.2634, 0.5193], ["Se", "4a", 0.2574, 0.2869, 0.2768]], "relaxed_in": "r²SCAN", "starting_structure": "a measured one from the Crystallography Open Database"}, "ground_state": {"method": "r²SCAN", "program": "our DFT code", "energy_above_hull_meV_per_atom": 0, "magnetic_order": "none"}, "notes_on_the_results": {"notes": ["VASP then ran HSE06 on two of the defect's structures and on the perfect cell, with the atoms held. Those are the states that were stable in r²SCAN or might become so, and the hybrid hasn't tested any other charge. The valence-band top is the perfect cell's highest level, moved by r²SCAN's step from its k-point to the true top, and the gap of 1.3 eV is HSE06's by our DFT code.", "A carrier is widely spread in the hybrid. In so small a cell its exchange with itself and the size correction then make its level too deep, so that isn't settled.", "As the Fermi level rises through the gap, the defect's charge goes from +1 to 0. (+1/0) isn't settled, and came out 1.14 eV above the valence-band top and 0.14 eV below the conduction-band bottom. No negative state was found to be stable in the gap.", "Counting from the valence-band top, the study from r²SCAN's energies, in the same gap, has (+1/0) shallow, about 0.022 eV from the conduction-band bottom by a hydrogen-like model.", "At a charge of +1, it has 6 Se at 2.73 to 2.91 Å, where Li had 6 Se at 2.79 to 3.00 Å. At a charge of 0, with one unpaired electron and 58% of the atoms' spin on six As, it has 6 Se at 2.72 to 2.90 Å, where Li had 6 Se at 2.79 to 3.00 Å.", "At a charge of 0 a carrier has a wide orbital, which in so small a cell gains up to 0.12 eV too much by exchange with itself, so it may be bound that much less.", "At a charge of −1 the extra electrons spread widely from each of the search's usual starting structures that settled in PBEsol, whose conduction band lies too low. So four distorted starting structures were relaxed again at a k-point where that band lies 0.84 eV higher. None gave a settled structure with those electrons localised in the gap. A DX centre isn't ruled out.", "The remaining notes are on the crystal's structure and ground state.", "Learned potentials relaxed some other structures of this formula and put them higher, and DFT didn't calculate them, so one may still be lower.", "At its size, the gap in r²SCAN is typically 20 to 40% too narrow, by our tests, and can be under half the real one."], "on_the_method": {"known_error": "Twenty donors' levels were 0.13 eV from measured ones on average, but the eight deeper than 0.1 eV were 0.3 off and the worst 1.2."}}, "run_times": {"this_property": ["Our DFT code, r²SCAN single point (8 atoms, 48 k-points): 11 s on 4 vCPUs (AMD EPYC).", "Our DFT code, HSE06 single point with band energies (8 atoms, 100 k-points, bands at 3 k-points): 2.2 min on 16 vCPUs (AMD EPYC).", "Our DFT code, r²SCAN single point with band energies (8 atoms, 5×5×5 k-mesh, bands at 4 k-points): 14 s on 4 vCPUs (AMD EPYC).", "Our DFT code, r²SCAN DFPT Γ-point phonons, permittivity and Born charges with their ground state (8 atoms, 128 k-points, 432-point k-mesh for the density and further k-points of its own for the field's response): 2.6 min on 16 vCPUs (AMD EPYC).", "pydefect, finite-size charge corrections, 11 runs: 3 to 4 s each on 4 vCPUs (AMD EPYC), summing to 39 s.", "Its runs, timed or not, include those on the perfect crystal, and the semilocal search for the defect's structures."]}}